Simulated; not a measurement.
{"molecule": "Mo(NtBu)Cl2", "what": "The cross section and rate for the ionisation of (tert-butylimido)dichloromolybdenum by electrons, with its polarisability, in the gas", "formula": "C4H9Cl2MoN", "ligands": {"NtBu": "tert-butylimido"}, "about": "Each species is calculated as one molecule in vacuum, in its lowest form found. Molecules are chosen to fill series, and some have never been made.", "series": ["The ions of M(NtBu)Cl2, in the gas", "The ions of MoCl2X (X doubly bound), in the gas", "The ions of Mo(NtBu)X2, in the gas", "The ions of Mo(NtBu)ₙCl2, in the gas", "The ions of Mo(NtBu)Clₙ, in the gas"], "method": {"structure": "The lowest form found of the neutral, a triplet, from starts that the learned potential OrbMol-v2 proposed. It was relaxed in ωB97X-D3(BJ), in PySCF.", "cross_section": "The binary-encounter-Bethe (BEB) model of Kim and Rudd (Phys. Rev. A 50, 3954), a formula with no fitted constant, on the binding and kinetic energies of Hartree–Fock orbitals from PySCF 2.15.1. Those are in def2-TZVP. The level with the largest share (85%) of the orbital that ωB97X-D3(BJ)'s ion lacks is moved to ωB97M-V's vertical ionisation energy, as is any that lies above that, and the others keep Hartree–Fock's energies, which are often too deep. The rates depend strongly on those levels, so they're rougher than the peak. It's the total over all the ions that a collision gives, but leaves out excitation followed by autoionisation. Orbitals of like energies are listed together. Atoms beyond Ne have that basis uncontracted, and SBKJC core potentials, after Huo and Kim (Chem. Phys. Lett. 319, 576). Ionisation from those cores is left out.", "on_G₀W₀'s_levels": "The same sum, on ωB97X-D3(BJ)'s orbitals in that basis, with their binding energies from PySCF's G₀W₀ (density-fitted, by analytic continuation), and with no level moved. Each estimates a band of the photoelectron spectrum, without spin–orbit coupling, though beyond about 20 eV a real band often breaks up into satellites. Levels that DFT puts deeper than 40 eV only keep DFT's energies, and are marked so. A level's make-up is Löwdin's, in the free atoms' orbitals. Each spin has levels of its own, which only roughly stand for the ion's multiplets.", "dipole_and_polarisability": "ωB97M-V without its VV10 term, in PySCF, with all electrons in x2c-TZVPPall and diffuse functions. The polarisability is the electronic part alone, from the dipole in small static fields."}, "checks_against_measurements": ["On 1 measured peak cross section of a transition metal's compound, BEB on Hartree–Fock's levels is off by 0.30 Å² (2.0%), but that is too few to judge. BEB on G₀W₀'s levels is off by 9.7%.", "The rates, and the cross sections away from the peak, aren't checked.", "On 23 measured first photoelectron bands of transition metals' compounds (mostly closed shells), G₀W₀ is off by a mean of 0.25 eV (2.6%) and at most 0.7 eV, which passes the limit of 5% that was set beforehand. Their deeper levels aren't checked.", "On 16 measured polarisabilities (of hydrides, halides, three metallocenes and OsO4), ωB97M-V is off by a mean of 0.31 Å³ (3.6%), which passes the limit of 6% that was set beforehand, as do its trends. It had no case like this one, so this counts as unchecked."], "doubts": ["Some of these results are doubtful; see the notes after them."], "vertical_ionisation_energy_eV": {"ωB97M-V": 8.3, "PBE0-D3(BJ)": 8.15, "r²SCAN-D4": 7.9, "B2GP-PLYP-D3(BJ)": 8.1}, "Hartree–Fock_orbitals_[binding_eV,kinetic_eV,electrons]": [[10.3, 43.3, 1, "moved to the ionisation energy"], [10.6, 36.3, 1], [10.9, 42.1, 1], [11.7, 35.1, 1], [11.8, 29.5, 1], [12.1, 22.9, 3], [12.4, 22.9, 2], [12.5, 31.9, 1], [13.0, 32.8, 1], [13.0, 41.0, 1], [13.6, 31.9, 2], [13.8, 25.1, 1], [14.0, 35.5, 2], [14.3, 30.8, 2], [14.6, 33.6, 2], [14.7, 28.6, 2], [14.8, 38.1, 2], [15.6, 27.2, 2], [15.9, 28.8, 2], [17.2, 27.0, 2], [17.7, 30.3, 2], [18.0, 34.3, 2], [21.0, 44.2, 2], [26.2, 34.9, 4], [26.8, 48.3, 1], [28.4, 40.1, 1], [28.5, 15.7, 3], [28.7, 21.9, 1], [32.1, 41.1, 1], [33.5, 49.0, 1], [48.2, 51.6, 1], [49.6, 50.1, 1], [51.4, 49.0, 1], [54.7, 49.5, 3], [81.6, 33.1, 1], [85.4, 32.5, 1], [306.4, 435.9, 8], [424.9, 601.9, 2]], "BEB_cross_section_Å²": {"10 eV": 0.146, "12 eV": 0.462, "15 eV": 2.42, "20 eV": 7.37, "30 eV": 14.5, "50 eV": 20.5, "70 eV": 21.9, "100 eV": 21.4, "200 eV": 17.1, "500 eV": 10.0, "1000 eV": 6.09}, "its_peak": {"eV": 76, "Å²": 22.0}, "BEB_rate_coefficient_for_Maxwellian_electrons_m³_per_s": {"kT = 2 eV": {"value": 4.2e-16, "with_the_methods'_highest_and_lowest_ionisation_energies": [4.2e-16, 4.6e-16]}, "kT = 3 eV": {"value": 3.6e-15, "with_the_methods'_highest_and_lowest_ionisation_energies": [3.6e-15, 3.8e-15]}, "kT = 5 eV": {"value": 2.6e-14, "with_the_methods'_highest_and_lowest_ionisation_energies": [2.6e-14, 2.6e-14]}, "kT = 10 eV": {"value": 1.4e-13, "with_the_methods'_highest_and_lowest_ionisation_energies": [1.4e-13, 1.4e-13]}}, "on_G₀W₀'s_levels": {"G₀W₀_levels_[binding_eV,kinetic_eV,electrons,make-up]": [[8.4, 49.2, 1, "59% Mo 4d, 39% Cl 3p"], [9.0, 43.0, 1, "70% Mo 4d"], [10.3, 38.0, 2, "43% Cl 3p, 37% N 2p"], [11.0, 35.2, 2, "42% Cl 3p, 26% N 2p"], [11.5, 24.5, 5, "89% Cl 3p"], [11.5, 31.9, 1, "50% Cl 3p"], [11.9, 30.0, 1, "58% Cl 3p"], [12.2, 29.8, 1, "60% Cl 3p, 39% Mo 4d"], [12.7, 32.7, 2, "53% C 2p, 20% Cl 3p"], [13.1, 27.0, 2, "76% Cl 3p"], [13.1, 34.2, 2, "51% C 2p, 28% H 1s"], [13.3, 32.3, 2, "29% Cl 3p, 22% C 2p"], [13.5, 38.7, 2, "42% C 2p, 24% H 1s"], [13.7, 29.3, 2, "56% C 2p, 40% H 1s"], [14.6, 28.2, 4, "54% C 2p, 31% H 1s"], [15.9, 28.5, 4, "63% C 2p, 22% H 1s"], [16.3, 35.1, 2, "50% C 2p"], [18.5, 45.2, 2, "23% C 2p, 20% C 2s"], [23.0, 35.7, 4, "47% C 2s, 31% H 1s"], [23.7, 48.6, 2, "30% N 2s, 26% C 2s"], [24.0, 15.8, 4, "90% Cl 3s"], [27.6, 44.5, 2, "44% C 2s, 26% N 2s"], [45.4, 50.5, 2, "98% Mo 4p", "DFT's"], [47.5, 49.7, 4, "96% Mo 4p", "DFT's"], [73.8, 33.1, 2, "96% Mo 4s", "DFT's"], [280.3, 435.5, 8, "99% C 1s", "DFT's"], [393.3, 601.3, 2, "100% N 1s", "DFT's"]], "BEB_cross_section_Å²": {"10 eV": 0.197, "12 eV": 0.918, "15 eV": 3.92, "20 eV": 9.86, "30 eV": 18.0, "50 eV": 24.3, "70 eV": 25.5, "100 eV": 24.7, "200 eV": 19.4, "500 eV": 11.3, "1000 eV": 6.81}, "its_peak": {"eV": 72, "Å²": 25.5}, "BEB_rate_coefficient_for_Maxwellian_electrons_m³_per_s": {"kT = 2 eV": 6.4e-16, "kT = 3 eV": 5.3e-15, "kT = 5 eV": 3.5e-14, "kT = 10 eV": 1.8e-13}, "agreement": "Its first level, at 8.35 eV, is 1% above ωB97M-V's vertical ionisation energy. Its peak is 16% above that on Hartree–Fock's levels, and its rate at kT = 3 eV is 46% above theirs."}, "in_ωB97M-V": {"dipole_moment_D": 4.27, "mean_polarisability_Å³": 19.5}, "atoms_in_ωB97X-D3(BJ)_Å": "Mo 0.000 0.000 0.000; C 3.163 0.912 -2.077; C 2.192 -0.266 -2.221; C 2.907 -1.602 -1.985; C 1.492 -0.248 -3.585; N 1.177 -0.135 -1.192; H 3.630 0.907 -1.080; H 3.955 0.842 -2.838; H 2.634 1.867 -2.210; H 2.196 -2.439 -2.053; H 3.376 -1.620 -0.990; H 3.690 -1.746 -2.745; H 0.951 0.700 -3.729; H 0.770 -1.074 -3.660; H 2.234 -0.353 -4.392; Cl -2.120 -0.602 -0.626; Cl 0.719 0.755 2.041", "notes_on_the_results": {"doubts": ["In the reference determinant of B2GP-PLYP-D3(BJ), Mo(NtBu)Cl2⁺ at the neutral's structure is a mixture of spins (⟨S²⟩ is 0.96, against 0.75 for a pure doublet), which makes B2GP-PLYP-D3(BJ) less sure."]}, "run_times": ["ωB97X-D3(BJ) relaxations of a neutral species, with its vibrations, and its single points in four functionals and with spin–orbit coupling, and its ions at that structure, its Hartree–Fock orbitals and its dipole in small fields, in PySCF (17 atoms): 2,321 s on 8 vCPUs (AMD EPYC).", "ωB97X-D3(BJ) single points of a neutral and its cation, with the neutral's Hartree–Fock orbitals and G0W0 levels, in PySCF (17 atoms): 396 s on 8 vCPUs (AMD EPYC)."]}